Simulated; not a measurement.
{"formula": "Mg3Si2O5(OH)4", "space_group": "P31m", "property": "piezoelectric response", "method": {"name": "r²SCAN+rVV10, from the Berry phases and stresses of strained cells, the Born charges and the vibrations at Γ, at 0 K, with the response to a field in r²SCAN", "program": "dft", "known_error": "In our tests of r²SCAN on three crystals like wurtzite, d₃₃ was 2 to 20% from the measured one, and a soft crystal's coefficients, or those whose electrons' and atoms' parts largely cancel, can be much further off."}, "notes": ["The H nuclei's zero-point motion is left out, and can change the response greatly where a hydrogen bond is short or a group of atoms turns easily.", "The coefficients are the independent ones of one domain, in Voigt's notation, with x along a and y in the plane of a and b. e is for a held strain, and d for a free crystal. Both change sign in the inverted crystal.", "The remaining notes are on the crystal's structure and ground state.", "The gap in r²SCAN+rVV10 is typically 20 to 30% too narrow, by our tests."], "caution": "Some of these results are doubtful; see the notes after them.", "values": {"largest_longitudinal_e_C_per_m2": 0.53, "largest_longitudinal_d_pC_per_N": 5.7, "largest_shear_d_pC_per_N": 4.9, "size_of_hydrostatic_d_pC_per_N": 6.4, "largest_longitudinal_g_mV_m_per_N": 146, "largest_thickness_coupling_k2_percent": 8.0, "largest_shear_thickness_coupling_k2_percent": 3.8, "largest_clamped_film_e31f_C_per_m2": 0.26, "largest_harvesting_figure_GPa": 1.3, "e_C_per_m2": {"e11": 0.17, "e15": 0.04, "e31": 0.22, "e33": 0.53}, "d_pC_per_N": {"d11": 1.1, "d15": 3.9, "d31": 0.4, "d33": 5.7}, "elastic_constants_GPa": {"C11": 240, "C12": 86.8, "C13": 17.8, "C33": 91.7, "C44": 10.5, "C15": -2.0}}, "structure": {"cell": {"a": 5.302, "c": 7.216}, "sites": [["Mg", "3c", 0.3316, 0, 0], ["H", "1a", 0, 0, 0.2891], ["H", "3c", 0.6527, 0, 0.7329], ["Si", "2b", "1/3", "2/3", 0.3837], ["O", "1a", 0, 0, 0.1562], ["O", "2b", "1/3", "2/3", 0.1629], ["O", "3c", 0.5076, 0, 0.4675], ["O", "3c", 0.6656, 0, 0.8657]], "relaxed_in": "r²SCAN+rVV10", "starting_structure": "a measured one from the Crystallography Open Database"}, "ground_state": {"method": "r²SCAN+rVV10", "program": "dft", "energy_above_hull_meV_per_atom": 0, "magnetic_order": "none"}, "notes_on_the_results": {"notes": ["The longitudinal e is largest in size along c, at +0.53 C/m². Of that, +0.15 comes from the electrons with the atoms held, and +0.38 from the atoms' shifts, to which the vibration at 392 cm⁻¹ (72% O and 23% Mg, by kinetic energy) gives +0.43.", "A plate's most nearly longitudinal thickness vibration has a coupling k² of up to 8.0%, with the plate's normal along c. Along it, the static permittivity with the cell held is 4.0, and the stiffness against stretching is 92 GPa. A shear thickness vibration's k² is up to 3.8%, with the normal along (x, y, z) = (−0.62, 0.00, 0.79). Its motion is along (x, y, z) = (0.33, 0.00, 0.94), with an e of 0.30 C/m² in size and a stiffness at zero field of 55.9 GPa. The static permittivity along that normal is 4.8.", "In a film that its substrate holds in the plane, the transverse coefficient e₃₁,f, which is the charge on its faces for a stretch in the plane, is up to 0.26 C/m² in size, with the film's normal along (x, y, z) = (−0.94, 0.00, 0.33). With that normal, e₃₁,f is +0.26 C/m² for a stretch along (x, y, z) = (0.00, 1.00, 0.00), against +0.04 for one across that. Of the +0.26, +0.03 comes from the electrons with the atoms held, and +0.23 from the atoms' shifts, to which the vibration at 434 cm⁻¹ (55% O and 37% Mg, by kinetic energy) gives +0.31. The harvesting figure e₃₁,f²/ε is up to 1.3 GPa, with the normal along (x, y, z) = (−0.91, 0.00, 0.41), where e₃₁,f is 0.25 C/m² in size and the film's relative permittivity is 5.7.", "In size, the largest longitudinal d is 5.7 pC/N, along c. The largest voltage coefficient g of a plate with electrodes on its faces, which is d over the free crystal's permittivity, both along its normal, is 146 mV m/N, along c. The largest shear coefficient of any cut is 4.9 pC/N in size, with the field along (x, y, z) = (−0.85, 0.00, 0.53), and the shear in a plane that contains the field. The hydrostatic coefficient, which is the polarisation that an equal pressure on all sides gives, is 6.4 pC/N in size. For a field along the polar axis, in whichever sense gives the larger result, the least of the three principal strain coefficients is 0.4 pC/N. That is no further from zero than its error of 0.8 pC/N, so its sign isn't settled."]}, "run_times": {"this_property": ["r²SCAN+rVV10 finite-difference Γ-point phonons with their ground state (18 atoms, 81 k-points): 48 s on 16 vCPUs (AMD EPYC).", "r²SCAN DFPT permittivity and Born charges with their ground state (18 atoms, 81 k-points, further k-points of its own for the field's response): 11 s on 4 vCPUs (AMD EPYC 9R45).", "r²SCAN+rVV10 single point with Berry-phase polarisation, 5 runs (18 atoms, 100 k-points): 13 to 19 s each on 4 vCPUs, summing to 81 s.", "Together these used 19 vCPU-minutes."]}}